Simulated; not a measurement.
{"formula": "AgGaO2", "space_group": "R-3m", "property": "Bader charges", "method": {"name": "r²SCAN, with Bader's analysis of the density", "program": "our DFT code", "known_error": "In our tests on over 100 crystals, our DFT code's and VASP's mean charges of an element differed by 0.01 e in the median, and by about 0.3 e at most, in perchlorates, where our DFT code's match a calculation with all the electrons."}, "notes": ["A Bader charge is not an oxidation state: in a salt it's usually smaller, and in an alloy it also counts how the atoms share the space.", "Our own script averages the atoms' charges, and gives any maximum of the density on a bond between two like atoms of a non-metal or metalloid to those atoms.", "The remaining notes are on the crystal's structure and ground state.", "r²SCAN puts Cu's and Ag's filled d levels too high, so such a compound's gap is typically 0.8 to 1.5 eV too narrow, and can close."], "values": {"mean_charges_e": {"Ag": 0.52, "Ga": 1.99, "O": -1.26}, "mean_basin_volumes_Å3": {"Ag": 17.8, "Ga": 7.0, "O": 11.5}}, "structure": {"cell": {"a": 2.984, "c": 18.626}, "sites": [["Ag", "3a", 0, 0, 0], ["Ga", "3b", 0, 0, 0.5], ["O", "6c", 0, 0, 0.1128]], "relaxed_in": "r²SCAN", "starting_structure": "a calculated one from the Open Quantum Materials Database"}, "ground_state": {"method": "r²SCAN", "program": "our DFT code", "energy_above_hull_meV_per_atom": 0, "magnetic_order": "none"}, "run_times": {"this_property": ["Our DFT code, r²SCAN single point with Bader charges (4 atoms, 800 k-points): 3 s on 4 vCPUs (AMD EPYC)."]}}